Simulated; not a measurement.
{"formula": "Hf2CuAl3", "space_group": "R-3m", "property": "Bader charges", "method": {"name": "r²SCAN, with Bader's analysis of the density", "program": "our DFT code", "known_error": "In our tests on over 100 crystals, our DFT code's and VASP's mean charges of an element differed by 0.01 e in the median, and by about 0.3 e at most, in perchlorates, where our DFT code's match a calculation with all the electrons."}, "notes": ["A Bader charge is not an oxidation state: in a salt it's usually smaller, and in an alloy it also counts how the atoms share the space.", "Our own script averages the atoms' charges, and gives any maximum of the density on a bond between two like atoms of a non-metal or metalloid to those atoms.", "Electrons between the atoms, as in an electride, count as an atom's unless the density has a maximum there.", "The values leave out spin–orbit coupling."], "caution": "The crystal's structure or ground state is in some doubt; see the notes after the results.", "values": {"mean_charges_e": {"Hf": 1.01, "Cu": -1.77, "Al": -0.09}, "mean_basin_volumes_Å3": {"Hf": 16.8, "Cu": 19.8, "Al": 15.0}}, "structure": {"cell": {"a": 5.243, "c": 12.404}, "sites": [["Hf", "6c", 0, 0, 0.3752], ["Cu", "3a", 0, 0, 0], ["Al", "9d", 0.5, 0, 0.5]], "relaxed_in": "r²SCAN", "starting_structure": "a calculated one from the Materials Project"}, "ground_state": {"method": "r²SCAN", "program": "our DFT code", "energy_above_hull_meV_per_atom": 0, "magnetic_order": "ferromagnetic", "kind_of_order_is_decided_in_this_method": false}, "notes_on_the_results": {"notes": ["The remaining notes are on the crystal's structure and ground state.", "The magnetic order is undecided, since the lowest states are too close to rank with confidence. DFT often gives a metal weak moments that the real one lacks, so this one's may not be real."]}, "run_times": {"this_property": ["Our DFT code, r²SCAN single point with Bader charges (6 atoms, 1,024 k-points, spin-polarised): 62 s on 4 vCPUs (AMD EPYC)."]}}